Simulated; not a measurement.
{"material": "amorphous SiO₂/largely crystalline HfO₂ with an oxide layer of Ge, at 3.6×10¹⁴ cations/cm²", "family": "thinner and thicker dipole layers between amorphous silica and largely crystalline hafnia", "design": {"dopant": "Ge", "codopant": null, "share": 50, "cations": 4}, "added_cations_1e14_per_cm2": {"Ge": 3.63}, "method": "Learned potentials made this structure. NEP89 quenched the two films, and PET-MAD relaxed them, and then, with every mass set to 25 u, melted the middle of the stack at 5000 K, held it at 3200 K for 4.5 ps, cooled it to 1400 K in 9 ps and then to 100 K, and relaxed it. r²SCAN at 500 eV (PAW, Γ point, dipole correction) then relaxed it for up to 12 steps, towards 0.12 eV/Å. Atoms tagged 0 stayed where the potentials put them, and those tagged 2 moved as one body. The undoped stacks' and crystalline oxides' values were calculated beforehand in the DFT code, with the same PAW files. A threshold shift is the vacuum step of a blank, which is the same stack with a layer of HfO₂, less this stack's. The blank's layer has as many cations as this one. What HSE06 adds to the blank is taken from a blank with eight. No cell was tested for whether bonds still join the silica to the hafnia.", "check_against_measurements": "At this dose the method failed its check. With La, Al and Y, mean shifts from the blank were 0.165 V off, where predicting no shift gives 0.166, though the three came out in the measured order. From the stack with no layer, which wasn't the check's zero, they were 0.05 V off. The measured values were interpolated or scaled from other doses, and the other elements and quantities are unchecked at this one. No measured shift was compared for Ge.", "limits": "There is no silicon channel, gate metal or fixed charge, and the layer was put at the interface by hand. The potentials have no explicit long-range electrostatics. PET-MAD's energies favour large dipoles more than r²SCAN's do, so it probably exaggerates differences between layers. The slab's free faces can set its gap. The melt's height is fixed by an assumed volume for each oxide, which the added thickness mostly repeats.", "note": "This is one small glass. Its step scatters from glass to glass by 0.6 to 1.2 V, depending on the layer, so only the mean of many is a prediction. A state's shares are as the DFT code divides it among the atoms, and another division would give other shares.", "zero_of_the_shifts": "The blank only adds HfO₂ to HfO₂, which should shift nothing, yet its vacuum step lies 0.21 ± 0.05 V from that of the stack with no layer, for an unknown cause. So the zero of these shifts is unsure by about that much, and those from the blank were mostly more negative than the measured ones.", "threshold_shift_of_all_cells_V": {"mean": 0.013, "standard_error": 0.075, "cells": 125, "mean_from_the_stack_with_no_layer": 0.232}, "r2SCAN": {"vacuum_step_hafnia_less_silica_eV": -0.701, "slab_gap_eV": 4.033, "highest_filled_state_shares": {"O": 0.95, "Si": 0.0, "Hf": 0.04, "Ge": 0.0}, "lowest_empty_state_shares": {"O": 0.41, "Si": 0.01, "Hf": 0.53, "Ge": 0.06}, "threshold_shift_V": -0.68, "largest_force_left_eV_per_angstrom": 0.104, "dopants": {"Ge": {"effective_coordination_number": 4.01, "oxygen_bond_angstrom": 1.773, "share_of_its_oxygens_on_Si": 0.35, "share_of_its_oxygens_on_Hf": 0.65}}, "Si_O_Si_bridges": 41, "oxygens_on_one_Si": 14, "O_O_bonds": 0}, "structure_from_the_learned_potentials": {"cell_angstrom": [10.5, 10.5, 28.0], "elements": "O O Si O O O O O O O Si O O O Si Si O O Si Si O O Si Si O O Si O Si Si O Si Si Si Si Si O Si Si O Si O Si O O O O O Si O O O O O O Si O O O O O O O Si O O Si O O O O O Hf O O Hf O O O O O Hf Hf Hf O Hf O O O O Hf O O O Hf O O Hf Hf O O O O O O O Hf O O O Hf Hf Hf O O O O O O O O Hf O O O Hf Hf Hf O Hf O Hf O O Hf O O O O Hf Hf Hf O O Ge O Ge O Ge O O Ge O O O O", "tags": "010111010010110100001001011111000111000000000101000011110111110111111000211212212211112222212211112211211212211121122121221121121222211211221221111111111111", "positions_angstrom": [[8.918, 8.432, 8.386], [7.258, 2.487, 17.095], [9.775, 1.052, 7.152], [7.684, 9.913, 9.911], [8.737, 10.473, 12.449], [6.052, 0.359, 11.468], [4.837, 8.443, 7.983], [8.568, 7.09, 12.795], [6.283, 1.078, 8.599], [0.777, 1.049, 6.564], [10.079, 9.745, 11.878], [5.702, 6.305, 5.555], [3.898, 1.696, 13.437], [4.865, 6.949, 10.0], [7.134, 6.383, 6.427], [3.212, 0.885, 14.713], [3.78, 4.45, 5.3], [2.109, 9.531, 5.44], [1.842, 8.138, 6.281], [5.511, 2.351, 7.954], [6.73, 1.516, 13.772], [2.535, 3.349, 7.254], [4.111, 5.93, 5.951], [8.666, 3.453, 10.436], [6.579, 3.515, 7.731], [2.581, 6.708, 11.027], [0.367, 1.524, 10.02], [4.255, 4.566, 11.41], [3.753, 7.854, 10.821], [8.45, 8.507, 9.871], [4.159, 5.885, 7.575], [8.142, 3.76, 7.453], [2.794, 3.078, 8.823], [0.993, 4.557, 13.593], [2.733, 5.07, 11.072], [9.972, 7.324, 13.507], [8.94, 2.442, 6.852], [2.239, 0.499, 6.138], [9.228, 8.556, 6.795], [8.087, 7.658, 6.025], [5.133, 6.892, 8.418], [8.111, 5.044, 6.428], [3.501, 2.99, 5.989], [4.367, 2.756, 9.022], [4.866, 2.257, 6.479], [0.504, 0.411, 11.227], [2.849, 6.98, 5.632], [8.308, 4.71, 11.422], [3.508, 9.333, 8.313], [3.264, 0.193, 7.419], [6.653, 6.576, 7.97], [2.259, 8.384, 7.85], [9.788, 8.65, 10.748], [1.829, 4.378, 12.22], [2.261, 1.857, 15.706], [5.313, 2.234, 14.112], [0.204, 7.961, 6.338], [2.394, 4.43, 9.63], [7.635, 2.187, 10.524], [7.674, 7.191, 10.421], [6.82, 9.227, 14.112], [0.222, 8.735, 13.032], [8.663, 4.085, 8.964], [6.891, 0.787, 10.108], [3.397, 9.219, 9.944], [10.14, 2.821, 10.69], [7.727, 6.213, 11.72], [1.832, 1.904, 9.441], [0.263, 5.976, 13.335], [9.102, 10.183, 6.543], [2.8, 1.732, 5.207], [9.939, 0.973, 8.772], [10.35, 8.119, 22.366], [7.206, 7.812, 16.947], [8.615, 2.706, 19.17], [6.85, 2.871, 22.369], [1.633, 0.184, 19.191], [1.603, 4.164, 22.741], [3.35, 1.396, 20.979], [2.898, 7.007, 17.476], [10.348, 9.37, 20.783], [3.35, 2.869, 22.367], [6.88, 9.038, 18.713], [3.095, 5.974, 15.773], [4.055, 10.016, 14.955], [1.787, 1.587, 17.808], [8.6, 1.725, 22.793], [3.35, 6.646, 20.981], [6.851, 6.646, 20.981], [8.599, 9.414, 22.741], [8.6, 5.533, 21.268], [8.707, 10.422, 19.17], [10.351, 6.648, 20.977], [1.599, 1.723, 22.791], [2.824, 8.69, 18.545], [8.544, 7.852, 19.263], [2.369, 7.834, 14.858], [0.935, 9.135, 15.484], [3.35, 8.12, 22.368], [5.1, 1.723, 22.792], [1.696, 0.177, 14.205], [1.82, 3.428, 18.501], [10.35, 1.397, 20.98], [9.904, 9.262, 17.185], [9.686, 0.023, 15.053], [5.101, 6.973, 22.793], [5.638, 6.354, 17.56], [6.849, 9.369, 20.784], [10.349, 4.12, 20.786], [4.285, 8.384, 12.235], [4.336, 8.226, 14.205], [8.178, 9.009, 15.754], [6.852, 8.118, 22.368], [3.86, 6.078, 13.753], [3.716, 1.848, 17.926], [5.096, 4.164, 22.741], [8.597, 4.166, 22.743], [5.473, 0.075, 19.006], [6.85, 1.396, 20.981], [7.25, 10.418, 17.0], [8.602, 6.973, 22.793], [5.1, 0.283, 21.268], [10.439, 1.915, 16.819], [9.75, 7.74, 15.075], [3.35, 4.12, 20.783], [5.599, 1.36, 17.453], [8.759, 1.337, 17.736], [1.599, 0.284, 21.266], [4.884, 5.439, 19.234], [5.1, 5.534, 21.269], [5.099, 9.414, 22.741], [8.599, 0.285, 21.268], [6.85, 4.118, 20.785], [5.609, 2.862, 18.899], [3.761, 3.823, 18.654], [1.598, 9.414, 22.739], [5.128, 8.03, 18.599], [5.561, 3.805, 13.9], [3.35, 9.368, 20.784], [10.35, 2.87, 22.369], [0.352, 1.651, 14.853], [1.599, 5.534, 21.269], [1.599, 6.973, 22.793], [4.975, 7.074, 15.726], [7.183, 3.659, 18.841], [0.037, 3.242, 13.758], [9.984, 8.775, 18.977], [1.06, 7.983, 18.985], [4.984, 5.089, 12.89], [4.873, 1.794, 15.611], [1.775, 4.705, 14.993], [7.035, 0.03, 12.918], [7.271, 5.201, 18.074], [6.313, 6.113, 12.468], [2.144, 9.768, 16.927], [4.279, 4.744, 16.882]]}, "structure_after_r2SCAN": {"cell_angstrom": [10.5, 10.5, 28.0], "elements": "O O Si O O O O O O O Si O O O Si Si O O Si Si O O Si Si O O Si O Si Si O Si Si Si Si Si O Si Si O Si O Si O O O O O Si O O O O O O Si O O O O O O O Si O O Si O O O O O Hf O O Hf O O O O O Hf Hf Hf O Hf O O O O Hf O O O Hf O O Hf Hf O O O O O O O Hf O O O Hf Hf Hf O O O O O O O O Hf O O O Hf Hf Hf O Hf O Hf O O Hf O O O O Hf Hf Hf O O Ge O Ge O Ge O O Ge O O O O", "tags": "010111010010110100001001011111000111000000000101000011110111110111111000211212212211112222212211112211211212211121122121221121121222211211221221111111111111", "positions_angstrom": [[8.918, 8.432, 8.386], [7.455, 3.001, 17.157], [9.775, 1.052, 7.152], [7.689, 9.943, 9.909], [8.83, 10.643, 12.402], [6.1, 0.42, 11.501], [4.837, 8.443, 7.983], [8.742, 7.126, 12.828], [6.283, 1.078, 8.599], [0.777, 1.049, 6.564], [10.148, 9.861, 11.862], [5.702, 6.305, 5.555], [4.035, 1.978, 13.482], [4.902, 6.969, 10.001], [7.134, 6.383, 6.427], [3.34, 1.109, 14.706], [3.78, 4.45, 5.3], [2.109, 9.531, 5.44], [1.842, 8.138, 6.281], [5.511, 2.351, 7.954], [6.872, 1.786, 13.672], [2.535, 3.349, 7.254], [4.111, 5.93, 5.951], [8.677, 3.494, 10.451], [6.579, 3.515, 7.731], [2.627, 6.755, 11.022], [0.372, 1.562, 9.996], [4.338, 4.688, 11.514], [3.8, 7.893, 10.819], [8.498, 8.562, 9.887], [4.159, 5.885, 7.575], [8.142, 3.76, 7.453], [2.794, 3.078, 8.823], [1.155, 4.813, 13.743], [2.806, 5.122, 11.127], [10.078, 7.54, 13.598], [8.94, 2.442, 6.852], [2.239, 0.499, 6.138], [9.228, 8.556, 6.795], [8.087, 7.658, 6.025], [5.133, 6.892, 8.418], [8.111, 5.044, 6.428], [3.501, 2.99, 5.989], [4.367, 2.756, 9.022], [4.866, 2.257, 6.479], [0.602, 0.48, 11.193], [2.849, 6.98, 5.632], [8.345, 4.757, 11.437], [3.508, 9.333, 8.313], [3.264, 0.193, 7.419], [6.653, 6.576, 7.97], [2.259, 8.384, 7.85], [9.842, 8.761, 10.738], [1.912, 4.538, 12.337], [2.471, 2.114, 15.733], [5.473, 2.458, 14.147], [0.204, 7.961, 6.338], [2.458, 4.405, 9.715], [7.637, 2.233, 10.517], [7.764, 7.239, 10.46], [7.014, 9.51, 14.186], [0.308, 8.918, 13.029], [8.663, 4.085, 8.964], [6.904, 0.824, 10.113], [3.413, 9.243, 9.938], [10.151, 2.852, 10.682], [7.836, 6.285, 11.773], [1.821, 1.916, 9.383], [0.499, 6.266, 13.539], [9.102, 10.183, 6.543], [2.8, 1.732, 5.207], [9.939, 0.973, 8.772], [10.588, 8.684, 22.454], [7.336, 8.296, 17.069], [8.817, 3.294, 19.253], [7.087, 3.436, 22.456], [1.874, 0.693, 19.247], [1.84, 4.729, 22.828], [3.588, 1.96, 21.066], [3.195, 7.374, 17.612], [10.586, 9.935, 20.87], [3.588, 3.434, 22.454], [7.113, 9.546, 18.808], [3.253, 6.259, 15.894], [4.196, 10.25, 14.843], [2.035, 2.064, 17.85], [8.838, 2.29, 22.88], [3.588, 7.211, 21.068], [7.089, 7.21, 21.068], [8.836, 9.979, 22.828], [8.838, 6.098, 21.355], [8.986, 10.961, 19.236], [10.588, 7.213, 21.064], [1.836, 2.288, 22.878], [3.084, 9.113, 18.634], [8.779, 8.39, 19.378], [2.483, 8.077, 14.97], [1.098, 9.43, 15.606], [3.588, 8.684, 22.455], [5.337, 2.288, 22.88], [1.817, 0.436, 14.255], [2.044, 3.882, 18.572], [10.587, 1.962, 21.068], [10.156, 9.548, 17.245], [9.847, 0.356, 15.114], [5.338, 7.538, 22.88], [5.766, 6.878, 17.638], [7.087, 9.934, 20.872], [10.587, 4.685, 20.874], [4.357, 8.44, 12.212], [4.404, 8.432, 14.19], [8.348, 9.423, 15.832], [7.089, 8.683, 22.455], [3.971, 6.266, 13.86], [3.955, 2.342, 17.97], [5.333, 4.729, 22.829], [8.834, 4.73, 22.83], [5.749, 0.615, 19.094], [7.088, 1.961, 21.068], [7.535, 10.899, 17.102], [8.84, 7.538, 22.88], [5.338, 0.848, 21.355], [10.653, 2.313, 16.881], [9.822, 8.071, 15.124], [3.587, 4.684, 20.87], [5.835, 1.859, 17.531], [8.961, 1.909, 17.849], [1.836, 0.849, 21.353], [5.09, 5.953, 19.325], [5.337, 6.099, 21.356], [5.337, 9.978, 22.828], [8.836, 0.85, 21.355], [7.087, 4.683, 20.872], [5.829, 3.365, 19.016], [3.985, 4.295, 18.783], [1.836, 9.979, 22.826], [5.312, 8.576, 18.699], [5.697, 4.039, 14.007], [3.588, 9.933, 20.871], [10.588, 3.434, 22.456], [0.522, 1.956, 14.932], [1.837, 6.099, 21.356], [1.836, 7.538, 22.88], [5.118, 7.41, 15.748], [7.365, 4.229, 18.958], [0.124, 3.554, 13.896], [10.245, 9.268, 19.074], [1.319, 8.455, 19.124], [5.076, 5.274, 12.971], [5.13, 1.951, 15.642], [1.969, 4.918, 15.136], [7.153, 0.241, 12.924], [7.428, 5.741, 18.143], [6.42, 6.263, 12.523], [2.381, 10.086, 16.98], [4.502, 5.124, 16.989]]}, "run_times": ["melt and quench of 2 cells with the learned potential PET-MAD, 64 runs (156 atoms): 2,518 to 5,607 s each on 4 vCPUs (AMD EPYC, Intel Xeon).", "r²SCAN relaxation, 128 runs (156 atoms): 89 to 1,239 s each on 16 vCPUs (AMD EPYC, Intel Xeon).", "HSE06 single point, 3 runs (156 atoms): 444 to 1,556 s each on 16 vCPUs (AMD EPYC, Intel Xeon)."]}